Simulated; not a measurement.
{"material": "amorphous Si₆₇Li₃₃ oxide", "nominal_atomic_percent": {"Li": 13.17, "O": 60.08, "Si": 26.75}, "how_its_cells_were_made": "The learned potential PET-MAD-S 1.6 cooled 6 melts of about 99 atoms (starting temperature 4000 to 4400 K) at 110 to 120 K/ps, with its pressure corrected to DFT's, to 45% of their starting temperature, and then to 300 K in a few ps. VASP, in r²SCAN+rVV10 without spin, then relaxed each glass's atoms and volume at 0 K. Springs kept the hot anions from pairing. So fast a quench leaves more disorder than a real glass has, and the composition may really crystallise or unmix.", "cell": "Number 3 of 6. One cell's values scatter about the glass's.", "atoms_in_the_cell": {"Li": 14, "O": 61, "Si": 27}, "structure": {"method": "A learned potential's quench, last relaxed in r²SCAN+rVV10 by our DFT code.", "cubic_cell_side_angstrom": 11.032, "positions_angstrom": {"Li": [[5.55, 0.26, 6.04], [7.84, 4.54, 0.59], [1.04, 2.16, 4.48], [4.23, 0.05, 4.12], [6.42, 2.58, 5.58], [9.01, 1.39, 6.08], [7.93, 10.46, 7.53], [2.67, 10.94, 6.49], [9.43, 4.12, 5.09], [9.56, 7.43, 4.61], [1.8, 4.46, 5.76], [2.26, 3.16, 2.52], [10.62, 4.43, 0.01], [1.15, 6.17, 0.37]], "O": [[9.12, 7.52, 8.94], [0.93, 9.58, 7.11], [8.06, 9.86, 9.5], [5.67, 6.8, 5.36], [3.28, 5.88, 5.83], [7.38, 1.69, 2.4], [9.78, 5.7, 4.04], [2.51, 3.35, 4.51], [10.8, 5.6, 1.48], [4.25, 2.5, 2.78], [1.14, 4.85, 10.08], [10.16, 7.59, 6.54], [0.29, 10.3, 3.41], [8.58, 0.12, 0.68], [0.11, 10.44, 9.38], [7.7, 3.48, 8.02], [1.5, 8.75, 11.01], [0.98, 8.24, 4.85], [9.65, 10.95, 7.13], [6.63, 8.46, 2.49], [10.2, 2.77, 8.46], [7.51, 7.88, 0.01], [1.4, 1.62, 2.7], [7.78, 6.65, 6.81], [2.61, 10.41, 4.72], [3.9, 0.6, 10.05], [6.34, 8.8, 7.12], [4.98, 4.28, 4.68], [4.29, 10.47, 7.16], [6.12, 10.79, 0.09], [8.91, 3.93, 2.2], [5.09, 2.61, 0.2], [8.25, 10.33, 3.21], [7.73, 8.39, 4.87], [4.1, 6.39, 3.33], [2.24, 8.81, 2.6], [1.48, 3.71, 7.59], [10.75, 2.76, 5.83], [4.68, 1.73, 5.22], [0.42, 10.95, 0.87], [8.94, 4.38, 10.21], [4.01, 7.77, 7.52], [3.89, 9.6, 0.74], [6.39, 3.95, 2.12], [7.58, 1.36, 9.57], [3.2, 5.42, 8.45], [5.36, 2.36, 8.63], [4.98, 9.23, 9.39], [1.5, 7.01, 7.23], [8.24, 6.35, 1.96], [9.9, 1.22, 2.6], [5.83, 10.2, 4.42], [9.68, 5.2, 7.74], [7.8, 3.22, 4.52], [0.98, 1.09, 7.51], [3.02, 3.04, 9.62], [3.1, 7.03, 0.96], [3.91, 4.61, 1.4], [9.97, 8.81, 0.02], [5.7, 6.48, 1.16], [7.08, 1.18, 6.93]], "Si": [[9.11, 3.97, 8.71], [0.66, 8.14, 6.43], [4.53, 5.83, 4.78], [8.68, 8.48, 10.15], [7.06, 7.31, 1.46], [9.58, 5.46, 2.48], [9.21, 6.72, 7.55], [0.23, 9.78, 10.83], [4.23, 6.16, 1.73], [7.01, 9.42, 3.75], [4.69, 10.31, 10.55], [4.84, 9.15, 7.77], [6.92, 2.07, 8.25], [7.56, 0.05, 10.48], [4.04, 2.91, 4.4], [0.33, 0.53, 2.38], [2.15, 4.28, 9.02], [4.33, 2.16, 9.86], [0.04, 10.79, 7.79], [8.5, 0.55, 2.24], [3.04, 6.54, 7.32], [2.68, 8.61, 1.09], [0.3, 2.59, 7.31], [7.65, 3.21, 2.95], [1.6, 9.49, 3.94], [4.96, 3.36, 1.61], [6.83, 7.68, 6.04]]}}, "density": {"method": "The volume that VASP's r²SCAN+rVV10 gave after the learned potential's quench.", "known_error": "It was 4% from the measured density (root mean square) in 45 oxide glasses and dense films.", "g_per_cm3": 2.26}, "thermal_conductivity": {"method": "Calculated by the harmonic theory of Allen and Feldman, in r²SCAN+rVV10 without spin, by our plane-wave PAW DFT code. That relaxed the cell's atoms again at its volume, to 0.003 eV/Å, and found its force constants by perturbation theory, at 500 eV and Γ. They were interpolated to 4×4×4 wavevectors, with the long-ranged forces of the Born charges. A mode's diffusivity sums its couplings to the others by the heat flux, and we gave that sum's delta function a Gaussian's standard deviation of 1.4 meV, which is four spacings of the lower half of the modes. The modes have Bose–Einstein statistics, and the structure is frozen at every temperature. Anharmonicity, the long free paths of sound waves, any electrons' heat and a film's interfaces are left out.", "known_error": "It usually reads low, and it failed its check on films. For about 55 bulk oxide glasses at room temperature, it gave a median 0.8 of the measured value, and 0.65 to 1.1 for eight in ten. About a quarter of those were measured as diffusivities, which we multiplied by our own heat capacities. For 19 oxide and nitride films the median was 0.8 too, but that range was 0.5 to 1.6, and it predicted the changes between one laboratory's films no better than assuming none. In–Zn and In–Ga–Zn oxides read 0.45 to 0.75, and no oxide of Hf or Zr could be checked. Other temperatures are nearly unchecked, and the cold values can be much lower still, as Si₃N₄'s was at 100 K.", "at_300_k_w_per_m_k": 1.03, "along_x_y_and_z_at_300_k_w_per_m_k": [1.0, 1.0, 1.1], "by_temperature_w_per_m_k": {"100 K": 0.499, "150 K": 0.707, "200 K": 0.853, "250 K": 0.957, "300 K": 1.03, "400 K": 1.14, "500 K": 1.2, "600 K": 1.24}}, "dielectric_response": {"method": "Perturbation theory in r²SCAN+rVV10 by our DFT code, on a shifted 2×2×2 mesh, with the ions' part from the harmonic modes at Γ. One soft mode can dominate that part in a cell.", "known_error": "These weren't themselves checked against measurements. In 356 oxide cells both constants were a median 2% above those of a method in VASP, whose static constant erred by about 25% against measured oxides. That one was 1.6 to 1.8 times too high for five of nine films with much La or Zr, and only 0.4 to 0.6 of the four highest measured constants, those of Nb₂O₅, SrTa₂O₆, LaLuO₃ and a bismuth borate.", "electronic_dielectric_constant": 2.27, "static_dielectric_constant": 5.32, "mean_born_charges_e": {"Li": 1.04, "O": -1.64, "Si": 3.16}}, "run_times": ["r²SCAN+rVV10 relaxation, perturbation theory with a field and Allen–Feldman sums in our DFT code (102 atoms): 361 s on 16 vCPUs (AMD EPYC)."]}